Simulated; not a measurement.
{"formula": "MgH2Cl2", "space_group": "C2/m", "property": "refractive index and optical absorption", "method": {"name": "r²SCAN+rVV10 by independent particles, moved to HSE06's gap, without excitons, local fields, phonons or spin–orbit coupling", "program": "dft", "known_error": "In our tests on 54 crystals with direct gaps over 1.2 eV, it missed the refractive index measured below the gap by 3% on average, while Abbe numbers were about a quarter too high, and absorption near the edge was often only half the measured."}, "notes": ["Local fields would lower the index and the absorption most for light polarised perpendicular to its layers. In our tests on four layered semiconductors, that index less the one within the layers was 0.2 to 0.6 too high, so a large birefringence may be half the real one, and a small one many times too small or of the wrong sign.", "The onsets rest on HSE06's gap, which is too narrow in such halides, and leave out excitons, which lower a real edge and so take back part of that error. In our tests on five, that gap lay from 1.5 eV under the measured edge of absorption to 0.3 above it.", "Coordinates of k are in the reciprocal axes of the conventional cell.", "The remaining notes are on the crystal's structure and ground state.", "The gap in r²SCAN+rVV10 is typically 20 to 30% too narrow, by our tests."], "values": {"refractive_index_at_long_wavelengths": 1.58, "electronic_permittivity": 2.48, "refractive_index_at_589_nm": 1.59, "refractive_index_at_589_nm_by_polarisation": {"at 13° from c": 1.57, "along b": 1.59, "at 14° from a": 1.62}, "birefringence_at_long_wavelengths": 0.045, "birefringence_at_589_nm": 0.047, "abbe_number": 53, "onset_of_direct_absorption_at_1_per_μm_eV": 7.65, "onset_above_band_gap_eV": 0.0, "onset_of_direct_absorption_at_10_per_μm_eV": 7.91, "direct_absorption_at_589_nm_per_μm": 0, "efficiency_of_an_ideal_solar_cell_0.5_μm_thick_by_direct_absorption_percent": 0.0}, "structure": {"cell": {"a": 6.267, "b": 3.621, "c": 8.261, "beta": 90.77}, "sites": [["Mg", "2a", 0, 0, 0], ["H", "4i", 0.056, 0, 0.5156], ["Cl", "4i", 0.3305, 0, 0.8341]], "relaxed_in": "r²SCAN+rVV10", "starting_structure": "a calculated one from the Alexandria database"}, "ground_state": {"method": "r²SCAN+rVV10", "program": "dft", "energy_above_hull_meV_per_atom": 8, "magnetic_order": "none"}, "notes_on_the_results": {"notes": ["Every transition is moved up by 0.60 eV, which makes the least direct gap 7.64 eV, as in HSE06. That is also its band gap.", "The transition across r²SCAN+rVV10's least direct gap, at the zone-boundary point k = (0, 0, 0.5), is allowed: its Kane energy 2|p|²/m is 9.13 eV, as a mean over polarisations. That is summed over the 2 transitions within about 0.03 eV of the lowest. Another strong transition lies only 0.05 eV higher, and isn't counted.", "The polarisations' onsets lie close together: their spread, from where one reaches 1 per μm to where all do, is 0.05 eV.", "Up to 15 eV, the mean ε₂, smoothed by 0.1 eV, has peaks of 5.2 at 9.8 eV, 4.8 at 11.1 eV and 5.5 at 12.8 eV."]}, "run_times": {"this_property": ["HSE06 single point with band energies (5 atoms, 50 k-points, bands at 6 k-points): 8 s on 16 vCPUs (Intel Xeon).", "r²SCAN+rVV10 single point with independent-particle optics (5 atoms, 192 k-points, 35 bands, k·p interpolation between the k-points): 18 s on 4 vCPUs (AMD EPYC).", "r²SCAN+rVV10 single point with independent-particle optics (5 atoms, 192 k-points, 1 k-point for the optics, 14 empty bands): 7 s on 4 vCPUs (AMD EPYC).", "Together these used 3.8 vCPU-minutes."]}}